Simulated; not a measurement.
{"formula": "NiV3S6", "space_group": "P-1", "property": "plasma frequency and Fermi velocity", "method": {"name": "r²SCAN", "program": "The DFT code and BoltzTraP2 26.3.1", "known_error": "In our tests on 28 metals, its plasma frequencies missed the measured ones by 13% in the median and were mostly too high, most of all in the magnets Fe and FeSn, at 1.7 and 2.6 times the measured."}, "notes": ["BoltzTraP2 interpolated the bands from 1796 irreducible k-points. The sums over the Fermi surface are at 300 K, without spin–orbit coupling. The plasma frequency is Drude's, unscreened. All electrons are taken to have one mean free path λ, which isn't calculated. Correlations that make electrons heavier are left out.", "These are the figures of the magnetic order that is given, and can change much with that order.", "The remaining notes are on the crystal's structure and ground state.", "Without a U, r²SCAN can turn an insulating sulfide or selenide with moments into a metal, as r²SCAN did GaV₄S₈ in our tests, though most such metals had no gap in HSE06 either.", "r²SCAN can give a metal moments that are too large, or that the real one lacks, and can choose the wrong order."], "caution": "The crystal's structure or ground state is in some doubt; see the notes after the results.", "structure": {"cell": {"a": 5.821, "b": 5.845, "c": 6.478, "alpha": 64.73, "beta": 64.58, "gamma": 60.82}, "sites": [["Ni", "1a", 0, 0, 0], ["V", "1h", 0.5, 0.5, 0.5], ["V", "2i", 0.1948, 0.1797, 0.4768], ["S", "2i", 0.0877, 0.7658, 0.7348], ["S", "2i", 0.2451, 0.5914, 0.2488], ["S", "2i", 0.4109, 0.0905, 0.7535]], "relaxed_in": "r²SCAN", "starting_structure": "a calculated one from the Materials Project"}, "values": {"plasma_frequency_eV": 1.2, "rms_fermi_velocity_1e5_m_per_s": 1.48, "resistivity_times_mean_free_path_1e-16_ohm_m2": 53.7, "lowest_plasma_frequency_eV": 0.98, "highest_plasma_frequency_eV": 1.55, "resistivity_times_mean_free_path_along_best_axis_1e-16_ohm_m2": 33.3, "resistivity_times_mean_free_path_along_worst_axis_1e-16_ohm_m2": 80.2, "spin_polarisation_of_current_percent": 100}, "ground_state": {"method": "r²SCAN", "program": "dft", "energy_above_hull_meV_per_atom": 37, "magnetic_order": "ferrimagnetic"}, "notes_on_the_results": {"notes": ["The plasma frequency is 1.55 eV at 33° from the normal to the ac plane, 0.99 at 28° from a and 0.98 at 7° from the normal to the ab plane, with a root mean square of 1.20.", "The resistivity times λ is 33.3 × 10⁻¹⁶ Ω m² at 30° from the normal to the ac plane, 75.4 at 43° from a and 80.2 at 7° from c, with a harmonic mean of 53.7.", "The mean plasma frequency is 1.20 eV for the majority spin and 0.00 eV for the minority spin, which add in squares. In these sums the two spins have 0.42 and 0.00 states per eV and atom. With one relaxation time, the current's spin polarisation is 100%, in favour of the majority spin.", "The remaining notes are on the crystal's structure and ground state.", "The crystal's relaxation began in space group R-3 with 10 atoms in the primitive cell, and didn't keep that symmetry.", "Against the structure on which the magnetic orders were first compared, the lowest one's relaxation strains the crystal by up to 2.3% and shifts atoms by up to 0.14 Å."]}, "run_times": {"this_property": ["r²SCAN single point with band energies, 7 runs (10 atoms, 616 k-points, spin-polarised): from 94 s (bands at 320 k-points) to 1.8 min (bands at 599 k-points) on 16 vCPUs (AMD EPYC), summing to 12 min.", "BoltzTraP2, band interpolation and Boltzmann transport, 3 runs (10 atoms, 12 bands): from 4 s (226 irreducible k-points) to 10 s (1,796 irreducible k-points) on 4 vCPUs, summing to 19 s.", "Together these used 3.2 vCPU-hours."]}}